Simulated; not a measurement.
{"formula": "CsAuS2", "space_group": "P4/mbm", "property": "spin–orbit splittings at the band edges", "method": {"name": "r²SCAN with spin–orbit coupling", "program": "dft", "known_error": "In our tests on 11 semiconductors with no atom heavier than tellurium, r²SCAN's split-off energies were typically 5% under the measured ones (in Carrier and Wei, arXiv:cond-mat/0403409), while its gaps are usually too narrow, and its spin splittings have had only one test against measurement (Sakano et al., arXiv:1205.3005)."}, "notes": ["The bands, and so the gap, were made self-consistent with spin–orbit coupling, with no atom moved.", "The crystal has an inversion, which with time reversal keeps every level twofold, so no band's spins are split.", "Coordinates of k are in the reciprocal axes of the conventional cell.", "The remaining notes are on the crystal's structure and ground state.", "The gap in r²SCAN+rVV10 is typically 20 to 30% too narrow, by our tests."], "values": {"r²SCAN_gap_without_the_coupling_eV": 1.21, "r²SCAN_gap_with_the_coupling_eV": 1.22, "valence_top_at": "M", "conduction_bottom_at": "near k = (0.5, 0.5, 0.24)", "valence_spin_splitting_meV": 0, "valence_spin_splitting_coefficient_α_eV_Å": 0, "conduction_spin_splitting_meV": 0, "conduction_spin_splitting_coefficient_α_eV_Å": 0}, "structure": {"cell": {"a": 7.973, "c": 3.581}, "sites": [["Cs", "2a", 0, 0, 0], ["Au", "2d", 0, 0.5, 0], ["S", "4h", 0.1377, 0.6377, 0.5]], "relaxed_in": "r²SCAN+rVV10", "starting_structure": "a calculated one, made by putting other elements into a structure from the Materials Project or the Crystallography Open Database and relaxing it with the learned potential PET-OMat"}, "ground_state": {"method": "r²SCAN+rVV10", "program": "dft", "energy_above_hull_meV_per_atom": 0, "magnetic_order": "none"}, "notes_on_the_results": {"notes": ["Without the coupling, neither edge is a threefold level that lies clear of the other bands, so no split-off energy is given."]}, "run_times": {"this_property": ["r²SCAN single point, 2 runs (8 atoms): 9 s (63 k-points) and 15 s (192 k-points) on 4 vCPUs (Intel Xeon).", "r²SCAN single point with band energies, 3 runs (8 atoms, 63 k-points): from 10 s (bands at 12 k-points) to 17 s (bands at 49 k-points) on 4 vCPUs (Intel Xeon), summing to 39 s.", "r²SCAN+SOC single point with band energies (8 atoms, 63 k-points, with a search for the band edges over many further k-points): 9 s on 16 vCPUs (Intel Xeon).", "Together these used 6.6 vCPU-minutes."]}}